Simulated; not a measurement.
{"formula": "CdZnS2", "space_group": "P3m1", "property": "infrared spectrum", "method": {"name": "r²SCAN, from the harmonic vibrations at Γ and the Born charges", "program": "dft", "known_error": "In our tests of r²SCAN on 200 measured infrared and Raman lines of 41 crystals, half of the frequencies were within 1.6% and nine in ten within 7%, soft ones worst, but no intensity was compared with a measurement."}, "notes": ["By symmetry, the optical modes are 3A1 + 3E, seen in both Raman and infrared spectra.", "Only a few kinds of bond are examined in naming a mode's motion, so it may also stretch others.", "The lines are at their harmonic, transverse frequencies. Stability away from Γ wasn't calculated. Intensities are areas, averaged over directions and for a mole of the formula as it's written. A relative one has the largest as 100. Brackets give the direction of the field that is absorbed. Only the main shares of the kinetic energy are given.", "The remaining notes are on the crystal's structure and ground state.", "The gap in r²SCAN is typically 20 to 30% too narrow, by our tests."], "structure": {"cell": {"a": 3.965, "c": 6.576}, "sites": [["Cd", "1a", 0, 0, 0], ["Zn", "1b", "1/3", "2/3", 0.4932], ["S", "1a", 0, 0, 0.3852], ["S", "1b", "1/3", "2/3", 0.8468]], "relaxed_in": "r²SCAN", "starting_structure": "a calculated one from the Materials Project"}, "values": {"infrared_active_lines": 6, "strongest_line_cm-1": 234, "its_intensity_km_per_mol": 554, "total_intensity_km_per_mol": 1099, "highest_polar_longitudinal_frequency_cm-1": 340, "lines": [{"frequency_cm-1": 54, "symmetry": "E (⊥ c)", "relative_intensity": 0, "raman_active": true, "kinetic_energy": "Zn 44%, Cd 35%, S 21%"}, {"frequency_cm-1": 168, "symmetry": "A1 (∥ c)", "relative_intensity": 0, "raman_active": true, "kinetic_energy": "Zn 50%, Cd 45%"}, {"frequency_cm-1": 234, "symmetry": "E (⊥ c)", "relative_intensity": 100, "raman_active": true, "kinetic_energy": "S 70%, Zn 28%", "motion": "stretches Zn–S"}, {"frequency_cm-1": 257, "symmetry": "A1 (∥ c)", "relative_intensity": 66, "raman_active": true, "kinetic_energy": "S 73%, Zn 19%", "motion": "stretches Zn–S"}, {"frequency_cm-1": 260, "symmetry": "E (⊥ c)", "relative_intensity": 28, "raman_active": true, "kinetic_energy": "S 82%, Cd 17%"}, {"frequency_cm-1": 326, "symmetry": "A1 (∥ c)", "relative_intensity": 4, "raman_active": true, "kinetic_energy": "S 96%", "motion": "stretches Zn–S"}]}, "ground_state": {"method": "r²SCAN", "program": "dft", "energy_above_hull_meV_per_atom": 36, "magnetic_order": "none"}, "notes_on_the_results": {"notes": ["The Born charges, as means over directions and each element's atoms, are 2.09 for Cd, 2.07 for Zn and −2.08 for S.", "The remaining notes are on the crystal's structure and ground state.", "Another structure of this formula, one built by analogy in space group I-42d, lies 28 meV per atom below the crystal."]}, "run_times": {"this_property": ["r²SCAN DFPT Γ-point phonons, permittivity and Born charges with their ground state (4 atoms, 196 k-points, further k-points of its own for the field's response): 40 s on 4 vCPUs (Intel Xeon)."]}}